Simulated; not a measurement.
{"material": "PdGa₅ on Ge(110)", "family": "metallic compounds on silicon and germanium", "design": {"semiconductor": "Ge", "face": "(110)", "contact": "PdGa5"}, "name": "PdGa₅ on Ge(110)", "semiconductor": "Ge", "semiconductor_face": "(110)", "contact": "PdGa5", "contact_structure": "relaxed from COD 1522867", "contact_space_group": "I4/mcm", "spin": "none, so any magnetic order is left out", "terminating_element": null, "segregated_element": null, "method": "Periodic cells of alternating semiconductor and contact, each with two interfaces and its own orientation of the contact, which takes the strain. The learned potential PET-MAD chose each cell's endings and arrangement. Our DFT code then relaxed all but the semiconductor's middle in r²SCAN (PAW, 480 eV). A barrier joins r²SCAN's Fermi level to the bulk's HSE06 band edges through the electrostatic potential in that middle, with spin–orbit coupling in the valence edge. It and the interface energy are means of the cell's two interfaces. The interface energy is against the bulk semiconductor and the strained contact, whose strain energy is the learned potential's, at the chemical potentials given, which are in the middle of any range that is left free, and against the pure element for any added atoms. That with no reservoir has each cell at the potentials that favour it least, of those that the two crystals allow. A relaxation has settled once its forces are under 0.12 eV/Å and the next step promises under 0.03 eV, or once they are under 0.35 eV/Å and two steps have gained under 0.03 eV.", "check_against_measurements": {"summary": "This method failed its comparison with measurements on such contacts. Against published barriers of 12 compound contacts on Si and Ge, half of them sputtered nitrides and most with one reading, it was 0.30 eV off (root mean square). The difference between two contacts was 0.36 eV off, which is worse than the 0.26 eV of predicting none, and had the right sign in only 7 of 18 pairs that differ by 0.2 eV or more. Three of the nitrides, including the worst miss, had an amorphous layer at the interface, which the calculation lacks, but it fails without them too. SiGe and interface energies are unchecked. So these values are this method's, and aren't known to be a real contact's.", "properties": {}}, "known_limit": "In the comparison with measurements, six of the seven contacts on Ge whose electron barriers were calculated under 0.35 eV measure 0.49 to 0.60 eV. So a low calculated electron barrier on Ge, or a high one for holes, is probably not a real contact's.", "notes": ["every interface is clean and at 0 K; the search lets the outer 3 to 4 Å of each crystal mix, which for a reactive metal can take up most or all of the contact, as that may be only 11 Å thick", "the search is short and can miss the lowest arrangement, and the barriers have no image lowering or band bending", "the k-mesh is shifted to leave out the zone's centre, so states at a band's very edge aren't sampled; a negative barrier means that the Fermi level lies in the band, and its size is rough", "VASP supplied the band edges' small steps from the k-mesh to the true extrema, and the spin–orbit shift"], "caution": "Some of these results are doubtful; see the notes after them.", "electron_barrier_eV": 0.72, "hole_barrier_eV": -0.06, "hse06_band_gap_eV": 0.65, "interface_energy_J_per_m2": 0.56, "interface_energy_with_no_reservoir_J_per_m2": 0.72, "values_are": "means over the cells", "cells_without_a_result": 0, "barrier_standard_error_eV": 0.1, "barrier_standard_error_is": "from the 0.14 eV by which such a contact's cells usually scatter", "chemical_potentials_against_the_elements_eV": {"Ge": 0.0, "Pd": -0.66, "Ga": -0.13}, "cells": [{"contact_face": "(101)", "contact_strains_percent": [3.4, -3.5], "area_angstrom2": 113.9, "formula": "Ga73Ge130Pd18", "electron_barrier_eV": 0.68, "hole_barrier_eV": -0.03, "interface_energy_J_per_m2": 0.59, "k_mesh": [4, 2, 1], "largest_force_eV_per_angstrom": 0.079, "relaxation_settled": true, "thickest_mixed_layer_angstrom": 0.0, "contact_atoms": 91, "contact_atoms_over_3.6_angstrom_from_the_semiconductors": 62, "structure_from_the_learned_potential": {"lattice_angstrom": [[4.013, 5.676, 0.0], [-12.04, 11.351, 0.0], [3.6, -0.414, 40.135]], "species": ["Ga", "Ga", "Ga", "Ga", "Ga", "Pd", "Pd", "Ga", "Pd", "Ga", "Pd", "Ga", "Ga", "Ga", "Ga", "Ga", "Ga", "Pd", "Ga", "Pd", "Pd", "Ga", "Ga", "Ga", "Ga", "Ga", "Ga", "Ga", "Ge", "Ge", "Ge", "Ge", "Ge", "Ge", "Ge", "Ge", "Ge", "Ge", "Ge", "Ge", "Ge", "Ge", "Ge", "Ge", "Ge", "Ge", "Ge", "Ge", "Ge", "Ge", "Ge", "Ge", "Ge", "Ge", "Ge", "Ge", "Ge", "Ge", "Ge", "Ge", "Ge", "Ge", "Ge", "Ge", "Ge", "Ge", "Ge", "Ge", "Ge", "Ge", "Ge", "Ge", "Ge", "Ge", "Ge", "Ge", "Ge", "Ge", "Ge", "Ge", "Ge", "Ge", "Ge", "Ge", "Ge", "Ge", "Ge", "Ge", "Ge", "Ge", "Ge", "Ge", "Ge", "Ge", "Ge", "Ge", "Ge", "Ge", "Ge", "Ge", "Ge", "Ge", "Ge", "Ge", "Ge", "Ge", "Ge", "Ge", "Ge", "Ge", "Ge", "Ge", "Ge", "Ge", "Ge", "Ge", "Ge", "Ge", "Ge", "Ge", "Ge", "Ge", "Ge", "Ge", "Ge", "Ge", "Ge", "Ge", "Ge", "Ge", "Ge", "Ge", "Ge", "Ge", "Ge", "Ge", "Ge", "Ge", "Ge", "Ge", "Ge", "Ge", "Ge", "Ge", "Ge", "Ge", "Ge", "Ge", "Ge", "Ge", "Ge", "Ge", "Ge", "Ge", "Ge", "Ge", "Ge", "Ge", "Pd", "Ga", "Ga", "Ga", "Ga", "Ga", "Ga", "Ga", "Pd", "Pd", "Ga", "Ga", "Pd", "Pd", "Ga", "Ga", "Ga", "Ga", "Ga", "Ga", "Ga", "Ga", "Ga", "Ga", "Ga", "Ga", "Ga", "Ga", "Ga", "Ga", "Pd", "Pd", "Pd", "Ga", "Ga", "Ga", "Ga", "Ga", "Ga", "Ga", "Ga", "Ga", "Ga", "Ga", "Ga", "Ga", "Ga", "Ga", "Pd", "Pd", "Pd", "Ga", "Ga", "Ga", "Ga", "Ga", "Ga", "Ga", "Ga", "Ga", "Ga", "Ga", "Ga"], "cartesian_positions_angstrom": [[-8.58, 12.142, -17.313], [1.15, 6.844, -17.164], [-5.479, 6.995, -16.976], [-1.386, 5.54, -16.778], [-4.28, 11.03, -16.953], [1.663, 2.52, -16.702], [-7.916, 7.922, -16.958], [-10.985, 11.031, -16.678], [-1.027, 8.247, -16.583], [-8.512, 9.971, -15.681], [-5.789, 9.368, -15.68], [-1.637, 10.564, -15.357], [-3.094, 3.847, -15.453], [-3.543, 8.135, -15.385], [1.328, 4.624, -15.304], [-0.449, 2.495, -15.218], [-8.018, 13.754, -15.388], [1.308, 7.149, -14.607], [-5.489, 13.294, -14.427], [-1.008, 4.891, -14.385], [-6.715, 15.703, -14.424], [-6.659, 7.317, -14.339], [-10.098, 12.576, -14.235], [-4.22, 10.841, -14.226], [-7.162, 11.344, -14.104], [-1.258, 7.351, -14.036], [-3.585, 5.904, -13.924], [3.349, 5.804, -13.948], [-2.176, 2.662, -12.265], [-0.121, 4.114, -12.185], [-5.84, 14.392, -12.155], [1.947, 2.726, -12.163], [-6.054, 8.387, -12.068], [-8.095, 15.572, -12.075], [-7.823, 10.114, -12.003], [-1.922, 8.625, -12.016], [-4.052, 9.824, -12.013], [-3.959, 4.404, -11.961], [1.937, 7.027, -10.134], [-0.041, 5.563, -10.132], [-5.963, 12.885, -10.112], [-10.054, 12.767, -10.076], [-1.948, 7.12, -10.048], [3.986, 5.658, -10.062], [-4.039, 11.328, -10.053], [-6.032, 7.048, -10.02], [-7.965, 11.464, -10.003], [-3.967, 5.729, -9.945], [-2.019, 2.772, -8.083], [1.99, 2.828, -8.047], [-5.992, 14.22, -8.038], [-6.032, 8.506, -8.034], [-0.03, 4.236, -8.052], [-8.002, 9.976, -8.036], [-1.984, 8.521, -8.028], [-8.032, 15.605, -8.038], [-4.02, 9.924, -8.03], [-3.983, 4.249, -8.002], [-6.02, 12.77, -6.02], [-2.007, 7.095, -6.02], [-6.02, 7.095, -6.02], [-10.033, 12.77, -6.02], [2.007, 7.095, -6.02], [-8.027, 11.351, -6.02], [-4.013, 5.676, -6.02], [-4.013, 11.351, -6.02], [0.0, 0.0, -6.02], [0.0, 5.676, -6.02], [-8.027, 9.932, -4.013], [-4.013, 4.257, -4.013], [-4.013, 9.932, -4.013], [-8.027, 15.608, -4.013], [0.0, 4.257, -4.013], [-6.02, 14.189, -4.013], [-2.007, 8.514, -4.013], [-6.02, 8.514, -4.013], [-10.033, 14.189, -4.013], [-2.007, 2.838, -4.013], [-6.02, 12.77, -2.007], [-2.007, 7.095, -2.007], [-6.02, 7.095, -2.007], [-10.033, 12.77, -2.007], [2.007, 7.095, -2.007], [-8.027, 11.351, -2.007], [-4.013, 5.676, -2.007], [-4.013, 11.351, -2.007], [-12.04, 11.351, -2.007], [0.0, 5.676, -2.007], [-8.027, 9.932, 0.0], [-4.013, 4.257, 0.0], [-4.013, 9.932, 0.0], [-8.027, 15.608, 0.0], [0.0, 4.257, 0.0], [-6.02, 14.189, 0.0], [-2.007, 8.514, 0.0], [-6.02, 8.514, 0.0], [-10.033, 14.189, 0.0], [-2.007, 2.838, 0.0], [-6.02, 12.77, 2.007], [-2.007, 7.095, 2.007], [-6.02, 7.095, 2.007], [-10.033, 12.77, 2.007], [2.007, 7.095, 2.007], [-8.027, 11.351, 2.007], [-4.013, 5.676, 2.007], [-4.013, 11.351, 2.007], [0.0, 0.0, 2.007], [0.0, 5.676, 2.007], [-8.027, 9.932, 4.013], [-4.013, 4.257, 4.013], [-4.013, 9.932, 4.013], [-8.027, 15.608, 4.013], [0.0, 4.257, 4.013], [-6.02, 14.189, 4.013], [-2.007, 8.514, 4.013], [-6.02, 8.514, 4.013], [-10.033, 14.189, 4.013], [-2.007, 2.838, 4.013], [-6.02, 12.77, 6.02], [-2.007, 7.095, 6.02], [-6.02, 7.095, 6.02], [-10.033, 12.77, 6.02], [2.007, 7.095, 6.02], [-8.027, 11.351, 6.02], [-4.013, 5.676, 6.02], [-4.013, 11.351, 6.02], [0.0, 0.0, 6.02], [0.0, 5.676, 6.02], [-6.019, 8.508, 8.019], [-8.033, 9.925, 8.009], [-2.004, 8.507, 8.029], [-8.038, 15.631, 8.043], [-3.994, 4.236, 8.027], [-4.012, 9.934, 8.045], [1.992, 2.86, 8.015], [-6.039, 14.202, 8.017], [-0.012, 4.284, 8.059], [-1.988, 2.797, 8.105], [-6.017, 7.068, 10.008], [-10.046, 12.802, 10.015], [-3.998, 5.65, 10.034], [-8.058, 11.375, 9.982], [-4.041, 11.364, 10.06], [-2.028, 7.118, 10.055], [-0.004, 5.692, 10.098], [-7.991, 17.002, 10.095], [-6.041, 12.786, 10.017], [2.041, 7.095, 10.21], [-6.043, 8.498, 11.979], [-4.021, 4.187, 12.015], [-8.076, 9.872, 11.922], [2.025, 2.856, 12.023], [-2.109, 8.575, 12.044], [-7.94, 15.551, 12.107], [0.024, 4.301, 12.14], [-4.142, 10.063, 12.175], [-1.974, 2.75, 12.399], [-5.969, 13.95, 12.221], [-5.001, 12.18, 13.809], [-7.455, 11.466, 13.743], [0.198, 5.982, 13.991], [-6.553, 7.23, 14.031], [-2.101, 7.196, 14.092], [-9.904, 12.896, 14.096], [-4.009, 5.355, 14.155], [3.749, 5.616, 14.158], [-9.807, 10.368, 14.086], [-1.897, 1.761, 14.862], [-3.89, 10.132, 14.813], [-1.606, 4.341, 15.289], [-7.14, 13.376, 15.4], [-4.45, 7.376, 15.52], [-0.05, 8.705, 15.398], [-9.22, 14.896, 15.566], [-8.624, 8.487, 15.451], [-6.221, 9.223, 15.795], [0.382, 2.558, 15.907], [-8.457, 11.348, 16.436], [-6.046, 5.589, 16.526], [-2.461, 8.574, 16.341], [-10.746, 10.109, 16.439], [0.41, 5.496, 16.578], [-5.557, 11.656, 16.384], [3.069, 5.918, 16.913], [-3.228, 5.556, 16.944], [-8.001, 13.742, 17.844], [-2.531, 2.431, 17.647], [-5.185, 8.038, 17.957], [-7.641, 9.344, 17.989], [1.704, 3.698, 17.936], [-0.853, 9.376, 18.042], [-3.778, 12.483, 18.086], [-10.634, 12.414, 18.074], [-1.225, 6.759, 18.216], [-9.935, 9.276, 19.143], [-0.579, 3.542, 19.132], [-3.192, 9.177, 19.226], [-8.502, 15.996, 19.456], [-3.073, 4.599, 19.525], [-5.662, 10.592, 18.912], [-8.196, 11.586, 19.332], [1.15, 5.966, 19.358], [-5.553, 5.884, 19.427], [-10.255, 14.117, 20.459], [-0.83, 8.392, 20.521], [-7.562, 8.388, 20.403], [-10.54, 11.466, 20.535], [-1.139, 5.734, 20.659], [-3.877, 11.364, 20.516], [-6.193, 12.796, 20.685], [-0.865, 1.487, 20.8], [-3.532, 6.968, 20.778], [-8.062, 15.238, 21.977], [-2.617, 3.978, 22.088], [-5.508, 9.39, 21.691], [-8.662, 12.463, 21.99], [0.643, 6.826, 22.143], [-6.556, 6.782, 22.449], [-9.336, 9.542, 22.03], [0.135, 3.935, 22.044], [-2.767, 9.429, 21.967]]}, "structure_relaxed_in_r2scan": {"lattice_angstrom": [[4.013, 5.676, 0.0], [-12.04, 11.351, 0.0], [3.631, -0.457, 40.147]], "species": ["Ga", "Ga", "Ga", "Ga", "Ga", "Pd", "Pd", "Ga", "Pd", "Ga", "Pd", "Ga", "Ga", "Ga", "Ga", "Ga", "Ga", "Pd", "Ga", "Pd", "Pd", "Ga", "Ga", "Ga", "Ga", "Ga", "Ga", "Ga", "Ge", "Ge", "Ge", "Ge", "Ge", "Ge", "Ge", "Ge", "Ge", "Ge", "Ge", "Ge", "Ge", "Ge", "Ge", "Ge", "Ge", "Ge", "Ge", "Ge", "Ge", "Ge", "Ge", "Ge", "Ge", "Ge", "Ge", "Ge", "Ge", "Ge", "Ge", "Ge", "Ge", "Ge", "Ge", "Ge", "Ge", "Ge", "Ge", "Ge", "Ge", "Ge", "Ge", "Ge", "Ge", "Ge", "Ge", "Ge", "Ge", "Ge", "Ge", "Ge", "Ge", "Ge", "Ge", "Ge", "Ge", "Ge", "Ge", "Ge", "Ge", "Ge", "Ge", "Ge", "Ge", "Ge", "Ge", "Ge", "Ge", "Ge", "Ge", "Ge", "Ge", "Ge", "Ge", "Ge", "Ge", "Ge", "Ge", "Ge", "Ge", "Ge", "Ge", "Ge", "Ge", "Ge", "Ge", "Ge", "Ge", "Ge", "Ge", "Ge", "Ge", "Ge", "Ge", "Ge", "Ge", "Ge", "Ge", "Ge", "Ge", "Ge", "Ge", "Ge", "Ge", "Ge", "Ge", "Ge", "Ge", "Ge", "Ge", "Ge", "Ge", "Ge", "Ge", "Ge", "Ge", "Ge", "Ge", "Ge", "Ge", "Ge", "Ge", "Ge", "Ge", "Ge", "Ge", "Ge", "Ge", "Ge", "Pd", "Ga", "Ga", "Ga", "Ga", "Ga", "Ga", "Ga", "Pd", "Pd", "Ga", "Ga", "Pd", "Pd", "Ga", "Ga", "Ga", "Ga", "Ga", "Ga", "Ga", "Ga", "Ga", "Ga", "Ga", "Ga", "Ga", "Ga", "Ga", "Ga", "Pd", "Pd", "Pd", "Ga", "Ga", "Ga", "Ga", "Ga", "Ga", "Ga", "Ga", "Ga", "Ga", "Ga", "Ga", "Ga", "Ga", "Ga", "Pd", "Pd", "Pd", "Ga", "Ga", "Ga", "Ga", "Ga", "Ga", "Ga", "Ga", "Ga", "Ga", "Ga", "Ga"], "cartesian_positions_angstrom": [[-8.602, 12.186, -17.334], [1.172, 6.934, -17.131], [-5.543, 7.012, -16.976], [-1.389, 5.548, -16.796], [-4.289, 11.017, -16.971], [1.66, 2.545, -16.717], [-7.967, 7.923, -16.912], [-11.0, 11.043, -16.62], [-1.056, 8.259, -16.615], [-8.526, 10.035, -15.733], [-5.794, 9.35, -15.71], [-1.635, 10.567, -15.373], [-3.079, 3.821, -15.468], [-3.548, 8.137, -15.345], [1.347, 4.628, -15.277], [-0.436, 2.525, -15.171], [-8.027, 13.738, -15.366], [1.334, 7.122, -14.576], [-5.498, 13.305, -14.473], [-1.004, 4.905, -14.382], [-6.694, 15.709, -14.368], [-6.66, 7.359, -14.278], [-10.105, 12.602, -14.186], [-4.229, 10.838, -14.228], [-7.102, 11.29, -14.093], [-1.252, 7.366, -14.026], [-3.577, 5.874, -13.919], [3.373, 5.826, -13.916], [-2.194, 2.657, -12.225], [-0.14, 4.109, -12.158], [-5.836, 14.368, -12.13], [1.923, 2.725, -12.136], [-6.052, 8.365, -12.014], [-8.091, 15.537, -12.054], [-7.824, 10.095, -11.989], [-1.923, 8.629, -12.002], [-4.06, 9.826, -12.016], [-3.968, 4.402, -11.94], [1.933, 7.017, -10.105], [-0.052, 5.564, -10.114], [-5.955, 12.866, -10.086], [-10.048, 12.76, -10.059], [-1.947, 7.134, -10.038], [3.992, 5.662, -10.052], [-4.039, 11.306, -10.04], [-6.033, 7.022, -9.992], [-7.963, 11.452, -9.995], [-3.954, 5.73, -9.924], [-2.021, 2.782, -8.071], [1.991, 2.826, -8.042], [-5.994, 14.229, -8.039], [-6.031, 8.499, -8.025], [-0.024, 4.232, -8.044], [-7.996, 9.973, -8.028], [-1.988, 8.526, -8.021], [-8.035, 15.602, -8.036], [-4.025, 9.917, -8.022], [-3.986, 4.25, -7.993], [-6.02, 12.77, -6.02], [-2.007, 7.095, -6.02], [-6.02, 7.095, -6.02], [-10.033, 12.77, -6.02], [2.007, 7.095, -6.02], [-8.027, 11.351, -6.02], [-4.013, 5.676, -6.02], [-4.013, 11.351, -6.02], [0.0, 0.0, -6.02], [0.0, 5.676, -6.02], [-8.027, 9.932, -4.013], [-4.013, 4.257, -4.013], [-4.013, 9.932, -4.013], [-8.027, 15.608, -4.013], [0.0, 4.257, -4.013], [-6.02, 14.189, -4.013], [-2.007, 8.514, -4.013], [-6.02, 8.514, -4.013], [-10.033, 14.189, -4.013], [-2.007, 2.838, -4.013], [-6.02, 12.77, -2.007], [-2.007, 7.095, -2.007], [-6.02, 7.095, -2.007], [-10.033, 12.77, -2.007], [2.007, 7.095, -2.007], [-8.027, 11.351, -2.007], [-4.013, 5.676, -2.007], [-4.013, 11.351, -2.007], [-12.04, 11.351, -2.007], [0.0, 5.676, -2.007], [-8.027, 9.932, 0.0], [-4.013, 4.257, 0.0], [-4.013, 9.932, 0.0], [-8.027, 15.608, 0.0], [0.0, 4.257, 0.0], [-6.02, 14.189, 0.0], [-2.007, 8.514, 0.0], [-6.02, 8.514, 0.0], [-10.033, 14.189, 0.0], [-2.007, 2.838, 0.0], [-6.02, 12.77, 2.007], [-2.007, 7.095, 2.007], [-6.02, 7.095, 2.007], [-10.033, 12.77, 2.007], [2.007, 7.095, 2.007], [-8.027, 11.351, 2.007], [-4.013, 5.676, 2.007], [-4.013, 11.351, 2.007], [0.0, 0.0, 2.007], [0.0, 5.676, 2.007], [-8.027, 9.932, 4.013], [-4.013, 4.257, 4.013], [-4.013, 9.932, 4.013], [-8.027, 15.608, 4.013], [0.0, 4.257, 4.013], [-6.02, 14.189, 4.013], [-2.007, 8.514, 4.013], [-6.02, 8.514, 4.013], [-10.033, 14.189, 4.013], [-2.007, 2.838, 4.013], [-6.02, 12.77, 6.02], [-2.007, 7.095, 6.02], [-6.02, 7.095, 6.02], [-10.033, 12.77, 6.02], [2.007, 7.095, 6.02], [-8.027, 11.351, 6.02], [-4.013, 5.676, 6.02], [-4.013, 11.351, 6.02], [0.0, 0.0, 6.02], [0.0, 5.676, 6.02], [-6.014, 8.498, 8.015], [-8.018, 9.922, 7.999], [-2.001, 8.509, 8.022], [-8.033, 15.629, 8.034], [-3.994, 4.237, 8.02], [-4.012, 9.928, 8.041], [1.997, 2.86, 8.007], [-6.03, 14.209, 8.018], [-0.006, 4.283, 8.049], [-1.99, 2.807, 8.1], [-6.009, 7.047, 9.987], [-10.032, 12.804, 9.998], [-3.98, 5.646, 10.02], [-8.046, 11.383, 9.955], [-4.032, 11.353, 10.056], [-2.014, 7.116, 10.035], [0.002, 5.688, 10.079], [-7.99, 17.022, 10.065], [-6.029, 12.777, 10.005], [2.035, 7.096, 10.195], [-6.018, 8.472, 11.948], [-3.994, 4.17, 11.989], [-8.032, 9.878, 11.877], [2.045, 2.845, 12.014], [-2.079, 8.579, 12.008], [-7.925, 15.552, 12.04], [0.038, 4.287, 12.114], [-4.12, 10.031, 12.16], [-1.945, 2.744, 12.373], [-5.93, 13.976, 12.185], [-5.05, 12.22, 13.891], [-7.471, 11.426, 13.726], [0.182, 5.933, 13.986], [-6.592, 7.31, 14.03], [-2.102, 7.178, 14.031], [-9.835, 12.898, 14.095], [-4.004, 5.389, 14.112], [3.71, 5.616, 14.1], [-9.879, 10.322, 14.012], [-1.9, 1.742, 14.861], [-3.86, 10.151, 14.773], [-1.666, 4.323, 15.357], [-7.296, 13.304, 15.424], [-4.454, 7.402, 15.516], [-0.073, 8.695, 15.368], [-9.257, 14.936, 15.57], [-8.662, 8.49, 15.518], [-6.195, 9.263, 15.757], [0.364, 2.627, 15.848], [-8.592, 11.382, 16.478], [-6.083, 5.596, 16.45], [-2.442, 8.542, 16.34], [-10.754, 10.02, 16.399], [0.408, 5.519, 16.554], [-5.606, 11.697, 16.406], [3.105, 5.929, 16.913], [-3.252, 5.583, 16.944], [-8.008, 13.758, 17.888], [-2.557, 2.408, 17.666], [-5.144, 8.056, 17.954], [-7.623, 9.365, 17.972], [1.687, 3.75, 17.968], [-0.869, 9.381, 18.062], [-3.765, 12.505, 18.014], [-10.704, 12.45, 18.08], [-1.226, 6.753, 18.191], [-9.909, 9.276, 19.175], [-0.577, 3.526, 19.178], [-3.202, 9.177, 19.247], [-8.48, 16.04, 19.435], [-3.059, 4.649, 19.469], [-5.652, 10.629, 18.853], [-8.21, 11.59, 19.338], [1.134, 5.997, 19.382], [-5.577, 5.912, 19.395], [-10.199, 14.144, 20.508], [-0.768, 8.419, 20.552], [-7.53, 8.384, 20.405], [-10.538, 11.478, 20.604], [-1.179, 5.729, 20.69], [-3.915, 11.371, 20.507], [-6.202, 12.819, 20.655], [-0.874, 1.471, 20.801], [-3.6, 6.957, 20.802], [-8.013, 15.246, 21.977], [-2.64, 3.918, 22.05], [-5.486, 9.356, 21.674], [-8.602, 12.416, 22.0], [0.619, 6.788, 22.178], [-6.522, 6.696, 22.411], [-9.258, 9.503, 22.095], [0.149, 3.905, 22.045], [-2.753, 9.383, 21.96]]}}, {"contact_face": "(110)", "contact_strains_percent": [5.7, -4.4], "area_angstrom2": 91.1, "formula": "Ga72Ge104Pd17", "electron_barrier_eV": 0.76, "hole_barrier_eV": -0.1, "interface_energy_J_per_m2": 0.53, "k_mesh": [4, 2, 1], "largest_force_eV_per_angstrom": 0.047, "relaxation_settled": true, "thickest_mixed_layer_angstrom": 0.0, "contact_atoms": 89, "contact_atoms_over_3.6_angstrom_from_the_semiconductors": 70, "structure_from_the_learned_potential": {"lattice_angstrom": [[4.013, 5.676, 0.0], [-12.04, 5.676, 0.0], [3.968, -0.01, 43.508]], "species": ["Ga", "Ga", "Ga", "Ga", "Ga", "Ga", "Ga", "Ga", "Ga", "Ga", "Ga", "Ga", "Pd", "Pd", "Pd", "Pd", "Ga", "Ga", "Ga", "Ga", "Ga", "Ga", "Ga", "Ga", "Ge", "Ge", "Ge", "Ge", "Ge", "Ge", "Ge", "Ge", "Ge", "Ge", "Ge", "Ge", "Ge", "Ge", "Ge", "Ge", "Ge", "Ge", "Ge", "Ge", "Ge", "Ge", "Ge", "Ge", "Ge", "Ge", "Ge", "Ge", "Ge", "Ge", "Ge", "Ge", "Ge", "Ge", "Ge", "Ge", "Ge", "Ge", "Ge", "Ge", "Ge", "Ge", "Ge", "Ge", "Ge", "Ge", "Ge", "Ge", "Ge", "Ge", "Ge", "Ge", "Ge", "Ge", "Ge", "Ge", "Ge", "Ge", "Ge", "Ge", "Ge", "Ge", "Ge", "Ge", "Ge", "Ge", "Ge", "Ge", "Ge", "Ge", "Ge", "Ge", "Ge", "Ge", "Ge", "Ge", "Ge", "Ge", "Ge", "Ge", "Ge", "Ge", "Ge", "Ge", "Ge", "Ge", "Ge", "Ge", "Ge", "Ge", "Ge", "Ge", "Ge", "Ge", "Ge", "Ge", "Ge", "Ge", "Ge", "Ge", "Ge", "Ge", "Ge", "Ge", "Pd", "Ga", "Ga", "Ga", "Ga", "Ga", "Ga", "Ga", "Ga", "Pd", "Pd", "Pd", "Pd", "Ga", "Ga", "Ga", "Ga", "Ga", "Ga", "Ga", "Ga", "Ga", "Ga", "Ga", "Ga", "Ga", "Ga", "Ga", "Ga", "Pd", "Pd", "Ga", "Ga", "Ga", "Ga", "Pd", "Pd", "Ga", "Ga", "Ga", "Ga", "Ga", "Ga", "Ga", "Ga", "Ga", "Ga", "Ga", "Ga", "Ga", "Ga", "Ga", "Ga", "Pd", "Pd", "Ga", "Ga", "Ga", "Ga", "Pd", "Pd", "Ga", "Ga", "Ga", "Ga"], "cartesian_positions_angstrom": [[-2.42, 6.849, -17.265], [-4.973, 6.116, -17.254], [-1.026, 0.967, -17.262], [0.432, 5.914, -17.262], [1.032, 3.327, -17.228], [-7.03, 3.758, -17.233], [-8.427, 9.727, -17.21], [-5.596, 8.712, -17.208], [-7.661, 6.816, -15.834], [-10.376, 5.947, -15.828], [-1.695, 3.969, -15.828], [-4.306, 3.11, -15.823], [-0.013, 2.12, -15.217], [-5.987, 4.961, -15.216], [-1.001, 6.379, -15.162], [-7.017, 9.22, -15.094], [-9.534, 8.224, -14.524], [-8.506, 4.544, -14.523], [0.719, 4.668, -14.398], [-2.712, 8.089, -14.39], [-3.505, 5.452, -14.35], [-2.497, 1.636, -14.348], [-5.421, 7.348, -14.218], [3.424, 5.416, -14.216], [-2.071, 2.75, -12.108], [-3.95, 4.35, -12.108], [-0.012, 4.131, -12.077], [-6.01, 2.97, -12.072], [-6.006, 8.497, -12.058], [-8.033, 9.951, -12.053], [-9.989, 8.446, -12.03], [-8.068, 4.333, -12.028], [-1.98, 7.139, -10.102], [-0.024, 5.634, -10.104], [-2.029, 1.378, -10.067], [-3.988, 5.719, -10.065], [-6.024, 7.098, -10.033], [-8.019, 11.351, -10.029], [-10.027, 7.078, -10.008], [-8.03, 5.698, -10.005], [-2.015, 2.817, -8.051], [-1.985, 8.507, -8.047], [-4.0, 4.277, -8.052], [-0.017, 4.264, -8.048], [1.998, 2.848, -8.026], [-6.017, 8.509, -8.026], [-8.015, 4.247, -8.026], [-8.025, 9.935, -8.025], [-6.02, 7.095, -6.02], [-2.007, 7.095, -6.02], [-10.033, 7.095, -6.02], [-2.007, 1.419, -6.02], [-8.027, 5.676, -6.02], [-4.013, 5.676, -6.02], [0.0, 0.0, -6.02], [0.0, 5.676, -6.02], [-8.027, 4.257, -4.013], [-4.013, 4.257, -4.013], [-8.027, 9.932, -4.013], [0.0, 4.257, -4.013], [-6.02, 8.514, -4.013], [-6.02, 2.838, -4.013], [2.007, 2.838, -4.013], [-2.007, 2.838, -4.013], [-6.02, 7.095, -2.007], [-2.007, 7.095, -2.007], [-10.033, 7.095, -2.007], [-2.007, 1.419, -2.007], [-8.027, 5.676, -2.007], [-4.013, 5.676, -2.007], [0.0, 0.0, -2.007], [0.0, 5.676, -2.007], [-8.027, 4.257, 0.0], [-4.013, 4.257, 0.0], [-8.027, 9.932, 0.0], [0.0, 4.257, 0.0], [-6.02, 8.514, 0.0], [-6.02, 2.838, 0.0], [2.007, 2.838, 0.0], [-2.007, 2.838, 0.0], [-6.02, 7.095, 2.007], [-2.007, 7.095, 2.007], [-10.033, 7.095, 2.007], [-2.007, 1.419, 2.007], [-8.027, 5.676, 2.007], [-4.013, 5.676, 2.007], [0.0, 0.0, 2.007], [0.0, 5.676, 2.007], [-8.027, 4.257, 4.013], [-4.013, 4.257, 4.013], [-8.027, 9.932, 4.013], [0.0, 4.257, 4.013], [-6.02, 8.514, 4.013], [-6.02, 2.838, 4.013], [2.007, 2.838, 4.013], [-2.007, 2.838, 4.013], [-6.02, 7.095, 6.02], [-2.007, 7.095, 6.02], [-10.033, 7.095, 6.02], [-2.007, 1.419, 6.02], [-8.027, 5.676, 6.02], [-4.013, 5.676, 6.02], [0.0, 0.0, 6.02], [0.0, 5.676, 6.02], [-3.971, 4.237, 8.008], [-8.043, 4.243, 8.019], [-6.006, 2.853, 8.018], [-6.064, 8.532, 8.01], [-8.076, 9.948, 8.06], [0.015, 4.289, 8.064], [-1.963, 2.816, 8.061], [1.981, 2.802, 8.066], [-3.996, 5.734, 9.931], [-6.037, 7.034, 9.937], [-1.992, 7.16, 10.048], [-8.049, 5.616, 10.046], [0.03, 5.754, 10.076], [-10.081, 7.005, 10.075], [-8.068, 11.254, 10.169], [-1.983, 1.5, 10.167], [-5.959, 2.931, 12.066], [-8.103, 4.174, 12.063], [-2.068, 3.158, 12.068], [-7.976, 9.586, 12.072], [-4.122, 4.62, 12.09], [-5.9, 8.14, 12.101], [0.086, 4.376, 12.11], [1.904, 2.697, 12.117], [-4.937, 6.383, 13.874], [-1.428, 7.349, 14.163], [-8.658, 5.402, 14.172], [-2.642, 2.376, 14.313], [-7.438, 10.371, 14.324], [0.509, 5.484, 14.347], [-10.605, 7.266, 14.352], [-5.623, 8.59, 14.979], [-4.476, 4.135, 14.993], [-7.054, 3.533, 15.23], [-1.955, 5.02, 15.252], [-1.026, 0.704, 15.248], [-8.177, 7.751, 15.271], [-0.337, 3.12, 15.873], [2.256, 3.98, 15.884], [-6.481, 5.948, 15.901], [-3.596, 6.826, 15.996], [-0.997, 6.141, 17.335], [-8.488, 4.038, 17.348], [-2.981, 3.783, 17.336], [-7.107, 8.953, 17.338], [-9.103, 6.591, 17.334], [-2.443, 1.19, 17.346], [-5.617, 3.03, 17.356], [-11.665, 5.872, 17.348], [2.452, 3.978, 18.472], [-3.607, 6.799, 18.529], [-0.488, 3.093, 18.465], [-6.476, 5.944, 18.465], [-2.035, 4.964, 19.528], [-8.049, 7.764, 19.521], [0.515, 5.496, 19.601], [-5.516, 8.368, 19.633], [-4.579, 4.395, 19.645], [-10.605, 7.259, 19.602], [-1.032, 0.698, 19.585], [-7.049, 3.538, 19.541], [-2.71, 2.513, 20.48], [-8.731, 5.357, 20.483], [-1.359, 7.386, 20.486], [-7.383, 10.23, 20.48], [2.138, 5.172, 21.793], [-3.874, 8.026, 21.799], [-0.756, 4.375, 21.791], [-6.745, 7.221, 21.805], [-3.334, 5.529, 21.809], [-9.328, 8.364, 21.785], [-6.221, 4.721, 21.804], [-0.19, 1.889, 21.797], [-2.733, 2.513, 23.146], [-8.755, 5.345, 23.148], [-1.342, 7.399, 23.156], [-7.361, 10.228, 23.151], [-7.056, 3.532, 24.029], [-1.038, 0.69, 24.009], [-4.599, 4.444, 24.02], [-10.614, 7.296, 23.972], [-5.501, 8.31, 24.027], [0.512, 5.459, 23.975], [-2.047, 4.952, 24.061], [-8.052, 7.784, 24.056], [-3.546, 6.822, 25.126], [2.47, 3.985, 25.114], [-6.554, 5.92, 25.131], [-0.53, 3.078, 25.119]]}, "structure_relaxed_in_r2scan": {"lattice_angstrom": [[4.013, 5.676, 0.0], [-12.04, 5.676, 0.0], [3.972, -0.01, 43.553]], "species": ["Ga", "Ga", "Ga", "Ga", "Ga", "Ga", "Ga", "Ga", "Ga", "Ga", "Ga", "Ga", "Pd", "Pd", "Pd", "Pd", "Ga", "Ga", "Ga", "Ga", "Ga", "Ga", "Ga", "Ga", "Ge", "Ge", "Ge", "Ge", "Ge", "Ge", "Ge", "Ge", "Ge", "Ge", "Ge", "Ge", "Ge", "Ge", "Ge", "Ge", "Ge", "Ge", "Ge", "Ge", "Ge", "Ge", "Ge", "Ge", "Ge", "Ge", "Ge", "Ge", "Ge", "Ge", "Ge", "Ge", "Ge", "Ge", "Ge", "Ge", "Ge", "Ge", "Ge", "Ge", "Ge", "Ge", "Ge", "Ge", "Ge", "Ge", "Ge", "Ge", "Ge", "Ge", "Ge", "Ge", "Ge", "Ge", "Ge", "Ge", "Ge", "Ge", "Ge", "Ge", "Ge", "Ge", "Ge", "Ge", "Ge", "Ge", "Ge", "Ge", "Ge", "Ge", "Ge", "Ge", "Ge", "Ge", "Ge", "Ge", "Ge", "Ge", "Ge", "Ge", "Ge", "Ge", "Ge", "Ge", "Ge", "Ge", "Ge", "Ge", "Ge", "Ge", "Ge", "Ge", "Ge", "Ge", "Ge", "Ge", "Ge", "Ge", "Ge", "Ge", "Ge", "Ge", "Ge", "Ge", "Pd", "Ga", "Ga", "Ga", "Ga", "Ga", "Ga", "Ga", "Ga", "Pd", "Pd", "Pd", "Pd", "Ga", "Ga", "Ga", "Ga", "Ga", "Ga", "Ga", "Ga", "Ga", "Ga", "Ga", "Ga", "Ga", "Ga", "Ga", "Ga", "Pd", "Pd", "Ga", "Ga", "Ga", "Ga", "Pd", "Pd", "Ga", "Ga", "Ga", "Ga", "Ga", "Ga", "Ga", "Ga", "Ga", "Ga", "Ga", "Ga", "Ga", "Ga", "Ga", "Ga", "Pd", "Pd", "Ga", "Ga", "Ga", "Ga", "Pd", "Pd", "Ga", "Ga", "Ga", "Ga"], "cartesian_positions_angstrom": [[-2.429, 6.826, -17.256], [-4.979, 6.132, -17.254], [-1.024, 0.954, -17.26], [0.441, 5.939, -17.254], [1.0, 3.361, -17.216], [-7.001, 3.728, -17.218], [-8.461, 9.717, -17.238], [-5.567, 8.724, -17.234], [-7.707, 6.811, -15.799], [-10.337, 5.952, -15.8], [-1.713, 3.973, -15.798], [-4.292, 3.113, -15.796], [-0.027, 2.102, -15.2], [-5.98, 4.982, -15.196], [-0.998, 6.381, -15.15], [-7.018, 9.22, -15.151], [-9.557, 8.271, -14.522], [-8.49, 4.494, -14.521], [0.698, 4.671, -14.356], [-2.692, 8.092, -14.353], [-3.511, 5.452, -14.331], [-2.497, 1.639, -14.327], [-5.429, 7.374, -14.213], [3.433, 5.39, -14.214], [-2.063, 2.757, -12.076], [-3.955, 4.337, -12.078], [0.014, 4.099, -12.022], [-6.031, 2.995, -12.019], [-6.018, 8.48, -12.023], [-8.028, 9.963, -12.022], [-9.965, 8.42, -12.0], [-8.094, 4.346, -11.998], [-1.984, 7.131, -10.085], [-0.02, 5.639, -10.085], [-2.023, 1.373, -10.045], [-3.994, 5.722, -10.046], [-6.027, 7.091, -10.004], [-8.017, 11.354, -10.003], [-10.026, 7.071, -9.974], [-8.032, 5.699, -9.975], [-2.017, 2.823, -8.048], [-1.983, 8.506, -8.041], [-4.001, 4.272, -8.048], [-0.022, 4.265, -8.042], [1.99, 2.86, -8.016], [-6.018, 8.517, -8.016], [-8.009, 4.235, -8.015], [-8.027, 9.929, -8.016], [-6.02, 7.095, -6.02], [-2.007, 7.095, -6.02], [-10.033, 7.095, -6.02], [-2.007, 1.419, -6.02], [-8.027, 5.676, -6.02], [-4.013, 5.676, -6.02], [0.0, 0.0, -6.02], [0.0, 5.676, -6.02], [-8.027, 4.257, -4.013], [-4.013, 4.257, -4.013], [-8.027, 9.932, -4.013], [0.0, 4.257, -4.013], [-6.02, 8.514, -4.013], [-6.02, 2.838, -4.013], [2.007, 2.838, -4.013], [-2.007, 2.838, -4.013], [-6.02, 7.095, -2.007], [-2.007, 7.095, -2.007], [-10.033, 7.095, -2.007], [-2.007, 1.419, -2.007], [-8.027, 5.676, -2.007], [-4.013, 5.676, -2.007], [0.0, 0.0, -2.007], [0.0, 5.676, -2.007], [-8.027, 4.257, 0.0], [-4.013, 4.257, 0.0], [-8.027, 9.932, 0.0], [0.0, 4.257, 0.0], [-6.02, 8.514, 0.0], [-6.02, 2.838, 0.0], [2.007, 2.838, 0.0], [-2.007, 2.838, 0.0], [-6.02, 7.095, 2.007], [-2.007, 7.095, 2.007], [-10.033, 7.095, 2.007], [-2.007, 1.419, 2.007], [-8.027, 5.676, 2.007], [-4.013, 5.676, 2.007], [0.0, 0.0, 2.007], [0.0, 5.676, 2.007], [-8.027, 4.257, 4.013], [-4.013, 4.257, 4.013], [-8.027, 9.932, 4.013], [0.0, 4.257, 4.013], [-6.02, 8.514, 4.013], [-6.02, 2.838, 4.013], [2.007, 2.838, 4.013], [-2.007, 2.838, 4.013], [-6.02, 7.095, 6.02], [-2.007, 7.095, 6.02], [-10.033, 7.095, 6.02], [-2.007, 1.419, 6.02], [-8.027, 5.676, 6.02], [-4.013, 5.676, 6.02], [0.0, 0.0, 6.02], [0.0, 5.676, 6.02], [-3.972, 4.221, 7.994], [-8.039, 4.243, 8.009], [-6.011, 2.853, 8.01], [-6.063, 8.548, 7.995], [-8.078, 9.949, 8.051], [0.017, 4.284, 8.058], [-1.959, 2.817, 8.053], [1.982, 2.808, 8.059], [-4.007, 5.725, 9.899], [-6.032, 7.047, 9.904], [-2.005, 7.136, 10.018], [-8.036, 5.639, 10.016], [0.025, 5.755, 10.051], [-10.071, 7.009, 10.05], [-8.059, 11.263, 10.146], [-1.983, 1.494, 10.144], [-5.975, 2.904, 12.022], [-8.09, 4.204, 12.02], [-2.089, 3.172, 12.017], [-7.953, 9.579, 12.021], [-4.164, 4.615, 12.056], [-5.859, 8.147, 12.068], [0.078, 4.366, 12.077], [1.915, 2.714, 12.082], [-4.953, 6.378, 13.838], [-1.475, 7.362, 14.159], [-8.618, 5.394, 14.166], [-2.633, 2.408, 14.29], [-7.444, 10.346, 14.303], [0.491, 5.49, 14.322], [-10.579, 7.268, 14.326], [-5.61, 8.583, 14.948], [-4.481, 4.145, 14.962], [-7.053, 3.537, 15.274], [-1.943, 5.017, 15.254], [-1.029, 0.701, 15.219], [-8.169, 7.753, 15.272], [-0.3, 3.114, 15.822], [2.229, 3.974, 15.829], [-6.466, 5.953, 15.879], [-3.606, 6.816, 15.959], [-1.014, 6.172, 17.34], [-8.509, 4.023, 17.356], [-2.973, 3.772, 17.318], [-7.114, 8.972, 17.322], [-9.082, 6.569, 17.343], [-2.444, 1.205, 17.321], [-5.594, 3.053, 17.36], [-11.663, 5.859, 17.32], [2.411, 3.982, 18.425], [-3.637, 6.795, 18.497], [-0.466, 3.089, 18.42], [-6.461, 5.957, 18.446], [-2.038, 4.959, 19.557], [-8.059, 7.78, 19.558], [0.5, 5.554, 19.604], [-5.531, 8.422, 19.642], [-4.569, 4.344, 19.647], [-10.6, 7.202, 19.597], [-1.034, 0.698, 19.589], [-7.048, 3.539, 19.555], [-2.722, 2.512, 20.501], [-8.736, 5.359, 20.507], [-1.357, 7.388, 20.504], [-7.376, 10.235, 20.502], [2.165, 5.153, 21.815], [-3.854, 8.003, 21.814], [-0.745, 4.391, 21.795], [-6.724, 7.239, 21.818], [-3.366, 5.513, 21.823], [-9.349, 8.352, 21.796], [-6.244, 4.749, 21.817], [-0.222, 1.914, 21.816], [-2.725, 2.516, 23.17], [-8.744, 5.345, 23.168], [-1.35, 7.401, 23.166], [-7.37, 10.232, 23.172], [-7.052, 3.533, 24.069], [-1.034, 0.696, 24.056], [-4.579, 4.384, 24.021], [-10.604, 7.244, 23.959], [-5.518, 8.372, 24.02], [0.506, 5.511, 23.96], [-2.041, 4.956, 24.074], [-8.054, 7.787, 24.071], [-3.585, 6.813, 25.192], [2.412, 3.976, 25.177], [-6.512, 5.934, 25.192], [-0.465, 3.094, 25.18]]}}], "notes_on_the_results": {"notes": ["at hole barriers under 0.02 eV the Fermi level is inside r²SCAN's own valence band, whose holes may hold the barrier up", "the search could add or remove atoms at the chemical potentials given, as if from a reservoir, and the interface energy includes what that gained; had the two crystals been their only source, with pure elements left over, the same cells would give 0.72 J/m², or less if those elements reacted in turn"]}, "run_times": ["structure search with the learned potential PET-MAD, 2 runs (193 to 221 atoms): 946 to 1,365 s each on 16 vCPUs (AMD EPYC).", "r²SCAN relaxation in our DFT code, 2 runs (193 to 221 atoms): 129 to 335 s each on 60 vCPUs (AMD EPYC).", "r²SCAN single point in our DFT code (221 atoms): 646 s on 60 vCPUs (AMD EPYC).", "r²SCAN single point in our DFT code (193 atoms): 527 s on 60 vCPUs (Intel Xeon)."]}